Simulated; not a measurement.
{"formula": "Ba2EuWO6", "space_group": "R-3", "property": "relaxed structure and formation energy", "method": {"name": "r²SCAN", "program": "dft", "known_error": "On oxides and halides in our tests, it missed measured formation enthalpies by 0.07 eV per atom and volumes by 1% on average. Its competing phases and elements may have used any of our builds. Put on one zero, their energies agreed within 0.13 meV per atom in nine of ten, but about one magnetic run in fifty ended in another state."}, "notes": ["A learned potential took the relaxation's first steps, and DFT finished it. No distortion of lower symmetry was looked for, except any that an order of spins or orbitals brings, so the crystal may be unstable against one.", "The hull is built from a list of measured and predicted phases of these elements, in the same method. Most of those were relaxed by a learned potential and then loosely by DFT, which in a few left the potential's cell as it was.", "In our tests the cohesive energies of 22 transition metals missed by 0.4 eV per atom on average, and a compound carries its elements' errors in proportion.", "The formation energy is relative to bcc Ba, distorted bcc Eu (antiferromagnetic in r²SCAN), bcc W and O₂ molecules.", "r²SCAN can make the volume of a compound of divalent Eu 5% too small.", "r²SCAN can choose the wrong magnetic order in a metal."], "caution": "Some of these results are doubtful; see the notes after them.", "values": {"formation_energy_eV_per_atom": -3.013, "energy_above_hull_meV_per_atom": 0, "cohesive_energy_eV_per_atom": 6.14, "band_gap_eV": 0.0, "states_at_fermi_level_per_eV_per_atom": 0.2, "unenhanced_sommerfeld_coefficient_mJ_per_K2_per_mol_of_atoms": 0.47, "density_g_per_cm3": 7.54, "volume_Å3_per_atom": 15.56, "magnetic_order": "ferromagnetic", "kind_of_order_is_decided_in_this_method": true, "net_moment_μB_per_formula_unit": 7.0, "formation_energy_with_spin_orbit_eV_per_atom": -3.012, "band_gap_with_spin_orbit_eV": 0.0, "states_at_fermi_level_with_spin_orbit_per_eV_per_atom": null, "dimensions_of_bonding": 3, "is_polar": false, "nearest_neighbours_Å": {"W–O": 1.94, "Eu–O": 2.37, "Ba–O": 2.75}, "neighbours": {"Ba": "12 O at 2.75 to 3.33 Å [distorted BaO₁₂ cuboctahedron]", "Eu": "6 O at 2.37 Å [EuO₆ octahedron]", "W": "6 O at 1.94 Å [WO₆ octahedron]", "O": "1 W at 1.94 Å, 1 Eu at 2.37 Å and 4 Ba at 2.75 to 3.33 Å"}, "shortest_distances_of_other_pairs_Å": {"Ba–W": 3.64, "Ba–Eu": 3.68}, "lowest_mixture_of_other_formulas": [{"formula": "Ba2WO5", "space_group": "Pnma", "share_of_atoms": 0.667, "formation_energy_eV_per_atom": -2.951, "structure_is_from": "the Materials Project"}, {"formula": "Eu6O7", "space_group": "C2/m", "share_of_atoms": 0.217, "formation_energy_eV_per_atom": -3.15, "structure_is_from": "our own calculations"}, {"formula": "Ba3WO6", "space_group": "P1", "share_of_atoms": 0.111, "formation_energy_eV_per_atom": -2.94, "structure_is_by_analogy": true}, {"formula": "W", "share_of_atoms": 0.006}], "energy_above_that_mixture_meV_per_atom": -37}, "structure": {"cell": {"a": 6.066, "c": 14.643}, "sites": [["Ba", "6c", 0, 0, 0.2512], ["Eu", "3a", 0, 0, 0], ["W", "3b", 0, 0, 0.5], ["O", "18f", 0.0362, 0.4698, 0.2429]], "relaxed_in": "r²SCAN", "before_relaxation": {"source": "a guess, made by putting other elements into another crystal's structure, and relaxing or resizing it with learned potentials", "space_group": "R-3", "cell": {"a": 6.072, "c": 14.615}, "sites": [["Ba", "6c", 0, 0, 0.2512], ["Eu", "3a", 0, 0, 0], ["W", "3b", 0, 0, 0.5], ["O", "18f", 0.0351, 0.473, 0.2433]]}}, "notes_on_the_results": {"notes": ["The values with spin–orbit coupling rest on a further run, with no atom moved and the spins started along c. All the others leave it out. The states vary steeply with energy near the Fermi level, so their average can be far from the density at that level itself.", "The states at the Fermi level are averaged over about 0.1 eV. Its bands overlap so little that this average may be what gives it most of them, so they and the Sommerfeld coefficient are only rough.", "Through its 12 O, Ba shares faces with 6 Ba, 4 Eu and 4 W, and corners with 12 Ba. Through its 6 O, Eu shares faces with 8 Ba, and corners with 6 W. Through its 6 O, W shares faces with 8 Ba, and corners with 6 Eu.", "Another structure of this formula, one built by analogy with a form of Ba₂SrWO₆, in space group C2/m, is level with the crystal, and has nearly the same volume.", "The relaxed crystal is itself among the listed phases, one built by analogy with a form of Ba₂SrWO₆.", "Any gap is under 0.05 eV, as the valence and conduction bands touch or nearly do. r²SCAN puts europium's filled 4f states too high, which often closes a gap, and then makes its magnetic order unreliable. In that functional the crystal's electrons nearly fill whole bands, so the real one may well be a semiconductor.", "With spin–orbit coupling it has no gap, as the valence and conduction bands, of both spins together, touch. Without it there is none, as they touch."]}, "run_times": {"relaxation_and_ground_state": ["The learned potential PET-OMat, first guess at the structure, which DFT may not use (10 atoms): 10 s on 4 vCPUs (AMD EPYC).", "r²SCAN single point, 4 runs (10 atoms, spin-polarised): from 14 s (4×4×4 k-mesh) to 26 s (256 k-points, light settings) on 4 vCPUs (Intel Xeon), summing to 78 s.", "r²SCAN single point, 9 runs (spin-polarised): from 12 s (10 atoms, 5×5×5 k-mesh, light settings) to 79 s (40 atoms, 128 k-points) on 16 vCPUs (Intel Xeon), summing to 4.8 min.", "r²SCAN relaxation, 2 runs (spin-polarised): 16 s (10 atoms, 6×6×6 k-mesh, 5 steps) and 63 s (40 atoms, 98 k-points, 4 steps) on 16 vCPUs (Intel Xeon).", "r²SCAN single point with band energies, 6 runs (10 atoms, 8×8×8 k-mesh, spin-polarised): from 22 s (bands at 30 k-points) to 47 s (bands at 424 k-points) on 16 vCPUs (Intel Xeon), summing to 3.1 min.", "r²SCAN single point with density of states (10 atoms, 5×5×5 k-mesh, 10×10×10 k-mesh for the density of states, spin-polarised): 26 s on 16 vCPUs (Intel Xeon).", "r²SCAN+SOC single point with density of states (10 atoms, 5×5×5 k-mesh, 10×10×10 k-mesh for the density of states): 2.4 min on 16 vCPUs (Intel Xeon).", "r²SCAN+SOC single point with band energies (10 atoms, 5×5×5 k-mesh, bands at 17 k-points): 15 s on 16 vCPUs (Intel Xeon).", "Together these used 3.4 vCPU-hours."]}}